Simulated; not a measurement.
{"formula": "ZrAsP", "space_group": "Pnma", "property": "plasma frequency and Fermi velocity", "method": {"name": "r²SCAN", "program": "The DFT code and BoltzTraP2 26.3.1", "known_error": "In our tests on 28 metals, its plasma frequencies missed the measured ones by 13% in the median and were mostly too high, most of all in the magnets Fe and FeSn, at 1.7 and 2.6 times the measured."}, "notes": ["BoltzTraP2 interpolated the bands from 2925 irreducible k-points. The sums over the Fermi surface are at 300 K, without spin–orbit coupling. The plasma frequency is Drude's, unscreened. All electrons are taken to have one mean free path λ, which isn't calculated. Correlations that make electrons heavier are left out."], "structure": {"cell": {"a": 6.673, "b": 3.621, "c": 9.016}, "sites": [["Zr", "4c", 0.2153, 0.25, 0.1603], ["As", "4c", 0.1208, 0.25, 0.4571], ["P", "4c", 0.0906, 0.25, 0.8475]], "relaxed_in": "r²SCAN", "starting_structure": "a calculated one from the Open Quantum Materials Database"}, "values": {"plasma_frequency_eV": 2.01, "rms_fermi_velocity_1e5_m_per_s": 5.29, "resistivity_times_mean_free_path_1e-16_ohm_m2": 68.1, "lowest_plasma_frequency_eV": 1.32, "highest_plasma_frequency_eV": 2.34, "resistivity_times_mean_free_path_along_best_axis_1e-16_ohm_m2": 47.7, "resistivity_times_mean_free_path_along_worst_axis_1e-16_ohm_m2": 140}, "ground_state": {"method": "r²SCAN", "program": "dft", "energy_above_hull_meV_per_atom": 54, "magnetic_order": "none"}, "notes_on_the_results": {"notes": ["The plasma frequency is 2.34 eV along a, 2.21 along b and 1.32 along c, with a root mean square of 2.01. On their own k-mesh, these sums have 0.10 states per eV and atom at the Fermi level.", "The resistivity times λ is 47.7 × 10⁻¹⁶ Ω m² along a, 62.6 along b and 140 along c, with a harmonic mean of 68.1."]}, "run_times": {"this_property": ["r²SCAN single point with band energies, 10 runs (12 atoms, 216 k-points): from 13 s (bands at 75 k-points) to 55 s (bands at 1,127 k-points) on 16 vCPUs (Intel Xeon), summing to 5.0 min.", "BoltzTraP2, band interpolation and Boltzmann transport, 5 runs (12 atoms): from 2 s (4 bands, 75 irreducible k-points) to 48 s (5 bands, 2,925 irreducible k-points) on 4 vCPUs (AMD EPYC), summing to 63 s.", "Together these used 83 vCPU-minutes."]}}